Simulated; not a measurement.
{"formula": "Cs2Co3(N3)8", "space_group": "P2_1/c", "property": "magnetic ordering temperature, exchange couplings and magnons", "method": {"name": "r²SCAN fit to collinear orders' energies, with a classical Monte Carlo", "program": "The DFT code and UppASD 6.0.2", "known_error": "On insulators in our tests, it came within a quarter of the measured ordering temperature for 8 of 17, and was mostly too high."}, "notes": ["These values belong to the calculated collinear order, which may well not be the real one, and another order would have others.", "The couplings are from the energies of collinear orders, with the relaxed crystal held. 14 runs were made, in cells of up to 116 atoms. The k-meshes have 6 to 12 points.", "The Curie–Weiss temperature is much rougher than an ordering temperature, and can have the wrong sign where couplings compete.", "A coupling's neighbours are the number of such pairs that an atom of its first site has, on average.", "With the same couplings, quantum spins S would have mean-field and Curie–Weiss temperatures (S + 1)/S times as large as these classical ones.", "An element's sites are numbered as they come in the structure.", "The remaining notes are on the crystal's structure and ground state.", "r²SCAN makes azides too stable beside N₂. So an azide can seem stable though the real one would release energy by giving off N₂.", "r²SCAN can choose the wrong magnetic order, or give one to a crystal that really has none."], "caution": "Some of these results are doubtful; see the notes after them.", "structure": {"cell": {"a": 11.443, "b": 5.578, "c": 15.91, "beta": 115.82}, "sites": [["Cs", "4e", 0.4538, 0.1391, 0.8436], ["Co", "2a", 0, 0, 0], ["Co", "4e", -0.0016, 0.5007, 0.8936], ["N", "4e", 0.1073, 0.6843, 0.6244], ["N", "4e", 0.1023, 0.6814, 0.4395], ["N", "4e", 0.1103, 0.1662, 0.5295], ["N", "4e", 0.1261, 0.2405, 0.2846], ["N", "4e", 0.1366, 0.1343, 0.7286], ["N", "4e", 0.1263, 0.1145, 0.3431], ["N", "4e", 0.2082, 0.6416, 0.4454], ["N", "4e", 0.2171, 0.6548, 0.6799], ["N", "4e", 0.2266, 0.1474, 0.5681], ["N", "4e", 0.3104, 0.6046, 0.4509], ["N", "4e", 0.3232, 0.6264, 0.7349], ["N", "4e", 0.3375, 0.1258, 0.6061]], "relaxed_in": "r²SCAN", "starting_structure": "a measured one from the Crystallography Open Database"}, "values": {"neel_temperature_K": 65, "mean_field_temperature_K": 153, "curie_weiss_temperature_K": 56, "model_keeps_the_order": true, "magnon_bandwidth_meV": 41, "fastest_magnon_speed_km_per_s": 5.7, "mean_spins_with_what_they_induce_μB": {"Co1": 3.0, "Co2": 3.0}, "chief_couplings": [{"pair": "Co1–Co2", "distance_Å": 3.26, "neighbours": 2, "spins": "parallel", "J_meV": 9.5}, {"pair": "Co1–Co2", "distance_Å": 3.26, "neighbours": 2, "spins": "parallel", "J_meV": 8.8}, {"pair": "Co1–Co2", "distance_Å": 6.27, "neighbours": 2, "spins": "opposed", "J_meV": 0.21}, {"pair": "Co2–Co2", "distance_Å": 3.37, "neighbours": 1, "spins": "parallel", "J_meV": 4.0}, {"pair": "Co2–Co2", "distance_Å": 5.37, "neighbours": 2, "spins": "opposed", "J_meV": -9.6}, {"pair": "Co2–Co2", "distance_Å": 5.58, "neighbours": 2, "spins": "parallel", "J_meV": -0.22}, {"pair": "Co1–Co1", "distance_Å": 5.58, "neighbours": 2, "spins": "parallel", "J_meV": 0.45}]}, "ground_state": {"method": "r²SCAN", "program": "dft", "energy_above_hull_meV_per_atom": 349, "magnetic_order": "antiferromagnetic"}, "notes_on_the_results": {"notes": ["They are fitted to E = −Σ J e·e over pairs of unit vectors, so a positive J favours parallel spins. There are 8 couplings, out to 10.4 Å, which take in those of longer bonds. Of the couplings, 1 is too small to tell from none, and taken as none. The fit has no separate term for 2 bonds within that reach, the shortest at 6.51 Å, so their couplings are either missing or taken in by others. The fit misses the energies by 0.13 meV per spin, where those energies span 37 meV per spin.", "All of one atom's couplings add up to: Co1 +37.0, Co2 +40.8 meV. In such a sum each counts as positive where it favours this order. In the model, parallel spins lie 13 meV per spin above this order, with the structure held.", "In the model this order is stable against every small turn, so no spiral, canting or other order lies lower.", "In one direction its order has next to no stiffness, since its layers or chains are hardly coupled or since couplings cancel, and a lone layer or chain of such spins never quite orders. So the Monte Carlo's figure is only an estimate: the temperature at which the order spreads across the finite sample that was simulated, or across one of its layers. Whether and where the real crystal orders would depend on its anisotropy and on quantum fluctuations, which are left out.", "The magnons are from linear spin-wave theory without anisotropy. The long waves' speed in the slowest direction couldn't be settled.", "The remaining notes are on the crystal's structure and ground state.", "Without a U, the gap in r²SCAN of a compound with moments on an open d shell can be several times too narrow."]}, "run_times": {"this_property": ["r²SCAN single point, 14 runs (spin-polarised): from 24 s (58 atoms, 12 k-points) to 4.5 min (116 atoms, 6 k-points) on 16 vCPUs, summing to 18 min.", "UppASD, classical Heisenberg Monte Carlo temperature scan with the model's ground state and spin waves (6 spins and 24 couplings per cell, supercells of some thousands of spins): 35 s on 16 vCPUs (Intel Xeon).", "Together these used 4.9 vCPU-hours."]}}